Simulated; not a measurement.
{"formula": "La2NiPt3Zn4", "space_group": "P-4m2", "property": "plasma frequency and Fermi velocity", "method": {"name": "r²SCAN", "program": "The DFT code and BoltzTraP2 26.3.1", "known_error": "In our tests on 28 metals, its plasma frequencies missed the measured ones by 13% in the median and were mostly too high, most of all in the magnets Fe and FeSn, at 1.7 and 2.6 times the measured."}, "notes": ["BoltzTraP2 interpolated the bands from 126 irreducible k-points. The sums over the Fermi surface are at 300 K, without spin–orbit coupling. The plasma frequency is Drude's, unscreened. All electrons are taken to have one mean free path λ, which isn't calculated. Correlations that make electrons heavier are left out."], "structure": {"cell": {"a": 4.158, "c": 10.838}, "sites": [["La", "2g", 0, 0.5, 0.2426], ["Ni", "1a", 0, 0, 0], ["Pt", "1b", 0.5, 0.5, 0], ["Pt", "2g", 0, 0.5, 0.6416], ["Zn", "1c", 0.5, 0.5, 0.5], ["Zn", "1d", 0, 0, 0.5], ["Zn", "2g", 0, 0.5, 0.8765]], "relaxed_in": "r²SCAN", "starting_structure": "a calculated one from the Alexandria database"}, "values": {"plasma_frequency_eV": 4.21, "rms_fermi_velocity_1e5_m_per_s": 5.54, "resistivity_times_mean_free_path_1e-16_ohm_m2": 15.9, "lowest_plasma_frequency_eV": 3.74, "highest_plasma_frequency_eV": 4.43, "resistivity_times_mean_free_path_along_best_axis_1e-16_ohm_m2": 14.2, "resistivity_times_mean_free_path_along_worst_axis_1e-16_ohm_m2": 20.9}, "ground_state": {"method": "r²SCAN", "program": "dft", "energy_above_hull_meV_per_atom": 55, "magnetic_order": "none"}, "notes_on_the_results": {"notes": ["The plasma frequency is 4.43 eV in the ab plane and 3.74 along c, with a root mean square of 4.21. On their own k-mesh, these sums have 0.41 states per eV and atom at the Fermi level.", "The resistivity times λ is 14.2 × 10⁻¹⁶ Ω m² in the ab plane and 20.9 along c, with a harmonic mean of 15.9."]}, "run_times": {"this_property": ["r²SCAN single point with band energies (10 atoms, 256 k-points, bands at 50 k-points): 28 s on 4 vCPUs (Intel Xeon).", "r²SCAN single point with band energies, 2 runs (10 atoms, 256 k-points): 13 s (bands at 126 k-points) and 29 s (bands at 320 k-points) on 16 vCPUs (AMD EPYC).", "BoltzTraP2, band interpolation and Boltzmann transport, 2 runs (10 atoms, 10 bands): 5 s (50 irreducible k-points) and 5 s (126 irreducible k-points) on 4 vCPUs (AMD EPYC).", "Together these used 14 vCPU-minutes."]}}